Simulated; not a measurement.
{"material": "A free film of cubic P-43m (the rhombohedral R3m phase before any strain) ZrO2 with (111) faces, 5 layers of cations thick, at -6% biaxial strain, bare", "series": ["A free film of cubic P-43m (the rhombohedral R3m phase before any strain) ZrO2 with (111) faces, 5 layers of cations thick, bare. What changes is the strain.", "A free film of a compound in the phase cubic P-43m (the rhombohedral R3m phase before any strain) with (111) faces, 5 layers of cations thick, at -6% biaxial strain, bare. What changes is the compound."], "method": "Plane-wave PAW DFT in VASP 6.6.1, with static nuclei and a 600 eV cutoff, on a neutral periodic film of Zr20O40 with 14 Å of vacuum and a dipole correction. It was cut from the crystal's r²SCAN+rVV10 structure (indexed on a cell of 5.104, 5.104 and 5.104 Å at 90.0°, 90.0° and 90.0°), with a face of 6.785 × 6.785 Å at 60.0°. Energies are on a 1×2 k-mesh that is shifted off Γ. Levels are on a 2×2 one with Γ, which can miss a band's edge, and so are HSE06's energies, as differences from r²SCAN+rVV10's. One-shot HSE06 is HSE06's energy and levels on r²SCAN+rVV10's orbitals, without self-consistency. There is no vibrational energy, substrate or electrode. The learned potential PET-MAD, with an electrostatic term of ours, relaxed 438 arrangements of a face on 1 cut between the layers of cations, with the inside held, and then 20 whole films. It also relaxed 1 start made from the forms that like films take at another thickness or strain, in a smaller cell or in a like compound. With steps from PET-MAD, r²SCAN+rVV10 relaxed 3 structures, and this is the lowest that keeps the phase. The others ended -1.94 and -1.95 eV from it. No larger cell was searched, and no other phase unless this film or a like one fell into it. It was held to the symmetry that it was cut with. The other functionals' values are single points on that structure and on its crystal's. By our own marks, a film keeps its phase if at most a twentieth of its middle layers' bonds break, as few are new, and as vectors they lie within 0.11 Å of the crystal's on average. A bond that moves by over 1.2 Å counts as broken.", "known_errors": ["r²SCAN+rVV10's bare surface energies, as means over Wulff shapes, against 17 measured on oxides, nearly all by calorimetry on powders: 28% off on average (our mark is 25%), and 7 are too large in size; the changes between them are 79% off (mark 50%), and 37 of 49 go the right way. This missed our marks. The measurements disagree too: monoclinic ZrO2 has 3.45 J/m² by its heat of solution (Radha et al., 2009), and 1.93 by that of adsorbing water (Drazin and Castro, 2015).", "r²SCAN+rVV10's shifts of the outer atoms, against 18 from diffraction on TiO2, Al2O3, MgO and ZnO: 64% off on average (our mark is 40%), and 12 are too large in size; 16 of 18 have the right sign. This missed our marks.", "The crystals' ionisation energies in HSE06, one-shot or self-consistent, against 9 from photoemission on oxides and GaN: 7% off on average (our mark is 10%), and 3 are too large in size; the changes between them are 71% off (mark 50%), and 24 of 27 go the right way. This missed our marks.", "A search with twice the effort, from another seed, found a lower form, by over 0.02 J/m², in 0 of 40 bare films that keep their phase. The largest gain was 0.00 J/m², or 0% of their mean surface energy.", "The records give the forms so found, but a film with no such start may have missed as much.", "In PBEsol, Quantum ESPRESSO's energies for each area differ from VASP's by 1.1% on average, in 82 of our bare films.", "On average over the 319 of our bare ZrO2 films that had both, one-shot HSE06 differs from self-consistent HSE06 by 0.2% in the energy for each area, +0.05 eV (+0.6%) in the ionisation energy and +0.12 eV (+2.4%) in the gap."], "doubts": ["Some of these results are doubtful; see the notes after them."], "thickness_at_the_crystal's_density_nm": 1.66, "r²SCAN+rVV10_phase": "Of the 44 bonds that its middle has as cut, it has broken 0, and it has made 0 new. As vectors they lie 0.08 Å from the crystal's. The coordination there is 7.0. So it keeps its phase, but only while its symmetry is held. Without its symmetry, the lowest film that was found lies 1.95 eV a cell (98 meV per cation) lower in r²SCAN+rVV10, at the same lattice. Of the 44 bonds that that one's middle has as cut, it has broken 2, and it has made 1 new. As vectors they lie 0.37 Å from the crystal's. The coordination there is 6.6. So it has left its phase, as it was cut. Of the compound's crystals that we calculated, each turned and strained to fit, the nearest to its middle is tetragonal (P4₂/nmc), with the atoms a root-mean-square 0.21 Å off, and the next is cubic P-43m (the rhombohedral R3m phase before any strain), at 0.28 Å. That is no close fit.", "energies": {"about": "The film's energy over that of its crystal under the same strain, for the area of its two faces, so it's their mean.", "excess_energy_J_per_m2": {"r²SCAN+rVV10": 0.919, "r²SCAN": 0.712, "PBEsol": 0.665, "LDA": 0.829, "one-shot HSE06": 0.614, "spread_as_percent_of_the_main_value": 33}, "the_compound's_usual_phase": "monoclinic (P2₁/c)", "the_film's_energy_over_that_phase's_crystal_meV_per_cation": {"r²SCAN+rVV10": 498.5, "r²SCAN": 468.7, "PBEsol": 416.1, "LDA": 415.1, "one-shot HSE06": 437.6}, "its_own_crystal's_part_of_that_meV_per_cation": {"r²SCAN+rVV10": 269.9, "r²SCAN": 291.6, "PBEsol": 250.6, "LDA": 208.9, "one-shot HSE06": 284.8}}, "r²SCAN+rVV10_stress": {"about": "The film's stress beyond its crystal's, as the mean of its two faces. It's positive where a face would shrink, and x is along the cell's first axis.", "excess_stress_N_per_m": {"xx": 2.41, "yy": 2.39, "xy": -0.02}, "the_crystal's_own_GPa": {"xx": -10.94, "yy": -10.97, "xy": -0.03}}, "r²SCAN+rVV10_polarisation": {"the_crystal's_bound_charge_by_formal_charges": "0.37 e on each face of the cell (15 μC/cm²), positive on the top", "cations'_mean_shift_against_the_anions_along_x_y_and_the_normal_A": {"in_the_crystal": [0.0, 0.0, 0.077], "in_the_film's_middle": [0.0, 0.0, -0.003]}, "about_that_shift": "The film's is the crystal's, plus the mean change in each middle cation's offset from the centre of the 8 anions that are its nearest in the unstrained crystal.", "that_shift_in_the_middle_along_the_crystal's_as_percent_of_it": -4}, "levels_eV": {"the_top's_vacuum_over_the_bottom's": {"r²SCAN+rVV10": -0.18, "r²SCAN": -0.19, "PBEsol": -0.17, "LDA": -0.16}, "about_the_edges": "Against the vacuum beside each face. The film's own edges are its last filled and first empty levels, wherever in the film they lie. The crystal's edges are those of the bulk, placed by the mean potential at the middle layers' cations, so they leave out surface states and confinement.", "the_film's_own_edges": {"r²SCAN+rVV10": {"top": {"ionisation_energy": 7.33, "electron_affinity": 3.13}, "bottom": {"ionisation_energy": 7.51, "electron_affinity": 3.31}, "gap": 4.2}, "one-shot HSE06": {"top": {"ionisation_energy": 8.06, "electron_affinity": 2.63}, "bottom": {"ionisation_energy": 8.24, "electron_affinity": 2.81}, "gap": 5.43}}, "the_crystal's_edges": {"r²SCAN+rVV10": {"top": {"ionisation_energy": 7.6, "electron_affinity": 3.11}, "bottom": {"ionisation_energy": 7.78, "electron_affinity": 3.29}, "gap": 4.49}, "one-shot HSE06": {"top": {"ionisation_energy": 8.33, "electron_affinity": 2.62}, "bottom": {"ionisation_energy": 8.51, "electron_affinity": 2.8}, "gap": 5.72}}}, "r²SCAN+rVV10_structure": {"about": "Coordinations are Hoppe's effective ones, with their weighted bond lengths. An anion's charge is Bader's, with its hydrogens'. A face's anions are those down to 1.2 Å under its outer layer of cations.", "space_group_within_0.05_A": "P3m1", "its_cut_leaves_two_like_faces": false, "the_crystal": {"coordination": 6.8, "bond_A": 2.138, "bader_charge_e": 2.68, "anions": ["4 O on 3 cations at 2.09 Å, -1.32 e", "4 O on 4 cations at 2.20 Å, -1.36 e"]}, "layers_of_cations_from_the_top": {"coordination": [6.5, 7.1, 7.0, 7.0, 6.7], "bond_A": [2.142, 2.141, 2.143, 2.141, 2.158], "bader_charge_e": [2.67, 2.68, 2.68, 2.68, 2.67]}, "spacings_between_them_A": [3.184, 3.269, 3.262, 3.259], "their_changes_from_the_crystal's_percent": [-4.2, -1.6, -1.8, -1.9], "each_face's_anions_and_any_foreign_ones_inside": {"top": ["5 O on 3 cations at 2.13 Å, -1.33 e", "3 O on 4 cations at 2.17 Å, -1.35 e"], "bottom": ["4 O on 3 cations at 2.16 Å, -1.33 e", "4 O on 4 cations at 2.22 Å, -1.34 e"]}, "cell_A": [[6.785, 0.0, 0.0], [3.392, 5.876, 0.0], [0.0, 0.0, 28.9]], "fractional_positions": {"O": "0.0000 0.0000 0.7573; 0.4907 0.4907 0.7536; 0.4907 0.0186 0.7536; 0.0186 0.4907 0.7536; 0.6667 0.6667 0.7040; 0.1557 0.1557 0.6922; 0.1557 0.6886 0.6922; 0.6887 0.1557 0.6922; 0.3333 0.3333 0.6473; 0.8172 0.8172 0.6412; 0.8172 0.3657 0.6412; 0.3657 0.8172 0.6412; 0.0000 0.0000 0.5953; 0.4859 0.4859 0.5812; 0.4859 0.0282 0.5812; 0.0282 0.4859 0.5812; 0.6667 0.6667 0.5340; 0.1500 0.1500 0.5276; 0.1500 0.7001 0.5276; 0.7001 0.1500 0.5276; 0.3333 0.3333 0.4819; 0.8180 0.8180 0.4682; 0.8180 0.3639 0.4682; 0.3639 0.8180 0.4682; 0.0000 0.0000 0.4206; 0.4830 0.4830 0.4149; 0.4830 0.0340 0.4149; 0.0340 0.4830 0.4149; 0.6667 0.6667 0.3697; 0.1522 0.1522 0.3555; 0.1522 0.6956 0.3555; 0.6956 0.1522 0.3555; 0.3333 0.3333 0.3079; 0.8167 0.8167 0.3027; 0.8167 0.3665 0.3027; 0.3665 0.8167 0.3027; 0.0000 0.0000 0.2497; 0.4908 0.4908 0.2427; 0.4908 0.0183 0.2427; 0.0183 0.4908 0.2427", "Zr": "0.3326 0.8337 0.7240; 0.8337 0.3326 0.7240; 0.8337 0.8337 0.7240; 0.3333 0.3333 0.7223; 0.6680 0.1660 0.6162; 0.1660 0.6680 0.6162; 0.1660 0.1660 0.6162; 0.6667 0.6667 0.6053; 0.0040 0.4980 0.5032; 0.4980 0.0040 0.5032; 0.4980 0.4980 0.5032; 0.0000 0.0000 0.4918; 0.3383 0.8308 0.3902; 0.8308 0.3383 0.3902; 0.8308 0.8308 0.3902; 0.3333 0.3333 0.3794; 0.6700 0.1650 0.2789; 0.1650 0.6700 0.2789; 0.1650 0.1650 0.2789; 0.6667 0.6667 0.2622"}}, "notes_on_the_results": {"doubts": ["By formal charges, the crystal's polarisation and any moved ions leave over 11 μC/cm² on each face. So its energy and stress include those of the field and the changed polarisation throughout it, and aren't its faces' own."]}, "run_times": ["a crystal's r²SCAN+rVV10 relaxation in VASP, with steps from PET-MAD, 3 runs (12 atoms): 330 to 1,597 s each on 8 vCPUs (AMD EPYC, Intel Xeon).", "a search of the faces with the learned potential PET-MAD, 2 runs (60 atoms): 377 to 479 s each on 16 vCPUs (AMD EPYC, Intel Xeon).", "a film's r²SCAN+rVV10 relaxation in VASP, with steps from PET-MAD, 4 runs (60 atoms): 558 to 2,289 s each on 16 vCPUs (AMD EPYC).", "relaxations with the learned potential PET-MAD (60 atoms): 56 s on 8 vCPUs (AMD EPYC).", "a film's single points in VASP, in r²SCAN+rVV10, r²SCAN, PBEsol and the LDA, with Bader's charges by critic2 (60 atoms): 1,114 s on 16 vCPUs (Intel Xeon).", "a film's one-shot HSE06 single point in VASP, after one in r²SCAN+rVV10 (60 atoms): 1,710 s on 16 vCPUs (AMD EPYC).", "a crystal's single points in VASP, in r²SCAN+rVV10, r²SCAN, PBEsol and the LDA, with Bader's charges by critic2, 2 runs (12 atoms): 207 to 262 s each on 8 vCPUs (AMD EPYC, Intel Xeon).", "a crystal's one-shot HSE06 single point in VASP, after one in r²SCAN+rVV10, 4 runs (12 atoms): 183 to 274 s each on 8 vCPUs (AMD EPYC).", "a crystal's single points in VASP, in r²SCAN+rVV10, r²SCAN, PBEsol and the LDA, with Bader's charges by critic2, 2 runs (12 atoms): 179 to 196 s each on 16 vCPUs (AMD EPYC).", "a crystal's r²SCAN+rVV10 relaxation in VASP, with steps from PET-MAD, 10 runs (12 to 24 atoms): 274 to 1,537 s each on 16 vCPUs (AMD EPYC, Intel Xeon)."]}